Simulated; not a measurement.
{"series": "The antiphase boundary on (1 1 0) in zinc-blende CdTe, by biaxial strain", "what_changes": "the biaxial strain", "about": "These values are gathered from the members' own records, and the series may have further members that aren't given here. A pair of members is compared in the methods that have both. The methods disagree on it if two put it in opposite orders, each by more than any stated margin, and it's otherwise too close to tell if one is within that margin. Signs are counted likewise. A percentage is null where the mean size is within the margin. Agreement between methods doesn't show that they're right.", "quantities": [{"quantity": "the fault's energy, in mJ/m²", "methods_and_checks": [{"for": ["−2% of biaxial strain", "+2% of biaxial strain"], "about": "r²SCAN relaxed a member in the DFT code, with plane waves and PAW, and any other functional is a single point on that structure, scaled to its own volume but for HSE06 and TASK. The strain lies in the fault's plane, and the crystal is free along the normal. Boundaries of this sort haven't been checked against measurements. The effect of strain or of carriers hasn't been checked against measurements."}, {"for": ["none"], "about": "r²SCAN relaxed a member in the DFT code, with plane waves and PAW, and any other functional is a single point on that structure, scaled to its own volume but for HSE06 and TASK. Boundaries of this sort haven't been checked against measurements."}], "members": [{"member": "−2% of biaxial strain", "note": "This boundary is only metastable. In the neutral, unstrained crystal its r²SCAN energy exceeds that of two free faces on its plane.", "r2SCAN": 1021.0, "HSE06": 1051.0, "PBEsol": 929.0, "LDA": 959.0}, {"member": "none", "note": "This boundary is only metastable. In the neutral, unstrained crystal its r²SCAN energy exceeds that of two free faces on its plane.", "r2SCAN": 977.0, "HSE06": 1001.0, "PBEsol": 891.0, "LDA": 923.0}, {"member": "+2% of biaxial strain", "note": "This boundary is only metastable. In the neutral, unstrained crystal its r²SCAN energy exceeds that of two free faces on its plane.", "r2SCAN": 928.0, "HSE06": 946.0, "PBEsol": 846.0, "LDA": 880.0}], "agreement": {"margin": 2.0, "all methods": {"on_each_member's_sign": {"agree": 3, "disagree": 0}, "on_each_pair's_order": {"agree": 3, "disagree": 0}}, "HSE06 against r2SCAN": {"on_each_member's_sign": {"agree": 3, "disagree": 0}, "on_each_pair's_order": {"agree": 3, "disagree": 0}, "mean_difference": 24.0, "mean_absolute_difference_as_percent_of_the_mean_size": 2.5, "mean_absolute_difference_in_changes_between_members_as_percent_of_their_mean_size": 12.9}, "PBEsol against r2SCAN": {"on_each_member's_sign": {"agree": 3, "disagree": 0}, "on_each_pair's_order": {"agree": 3, "disagree": 0}, "mean_difference": -86.7, "mean_absolute_difference_as_percent_of_the_mean_size": 8.9, "mean_absolute_difference_in_changes_between_members_as_percent_of_their_mean_size": 10.8}, "LDA against r2SCAN": {"on_each_member's_sign": {"agree": 3, "disagree": 0}, "on_each_pair's_order": {"agree": 3, "disagree": 0}, "mean_difference": -54.7, "mean_absolute_difference_as_percent_of_the_mean_size": 5.6, "mean_absolute_difference_in_changes_between_members_as_percent_of_their_mean_size": 15.1}}}, {"quantity": "the narrowing of the gap in the repeated cell, in eV", "methods_and_checks": [{"for": ["−2% of biaxial strain", "+2% of biaxial strain"], "about": "Repeating the fault confines an edge that it doesn't bind, which lessens a narrowing or makes it negative. A lone fault has no such part. r²SCAN relaxed a member in the DFT code, with plane waves and PAW, and any other functional is a single point on that structure, scaled to its own volume but for HSE06 and TASK. Against 12 measured falls of an exciton's energy at stacking faults, HSE06's narrowing had a median error of 23% (0.03 eV). It was within 15% for six of seven faults in 4H-SiC and 78% too large for the (4,1) fault, and 31 to 52% too small in GaN, ZnO and GaAs. Other boundaries' levels weren't checked. Cells half as long again moved five narrowings by 0.02 eV (14%) on average, and more than doubled 3C-SiC's, which is polar. The effect of strain or of carriers hasn't been checked against measurements."}, {"for": ["none"], "about": "Repeating the fault confines an edge that it doesn't bind, which lessens a narrowing or makes it negative. A lone fault has no such part. r²SCAN relaxed a member in the DFT code, with plane waves and PAW, and any other functional is a single point on that structure, scaled to its own volume but for HSE06 and TASK. Against 12 measured falls of an exciton's energy at stacking faults, HSE06's narrowing had a median error of 23% (0.03 eV). It was within 15% for six of seven faults in 4H-SiC and 78% too large for the (4,1) fault, and 31 to 52% too small in GaN, ZnO and GaAs. Other boundaries' levels weren't checked. Cells half as long again moved five narrowings by 0.02 eV (14%) on average, and more than doubled 3C-SiC's, which is polar."}], "members": [{"member": "−2% of biaxial strain", "note": "This boundary is only metastable. In the neutral, unstrained crystal its r²SCAN energy exceeds that of two free faces on its plane.", "HSE06": 0.576, "r2SCAN": 0.57, "TASK": 0.922}, {"member": "none", "note": "This boundary is only metastable. In the neutral, unstrained crystal its r²SCAN energy exceeds that of two free faces on its plane.", "HSE06": 0.677, "r2SCAN": 0.652, "TASK": 0.95}, {"member": "+2% of biaxial strain", "note": "This boundary is only metastable. In the neutral, unstrained crystal its r²SCAN energy exceeds that of two free faces on its plane.", "HSE06": 0.588, "r2SCAN": 0.55, "TASK": 0.782}], "agreement": {"margin": 0.01, "all methods": {"on_each_member's_sign": {"agree": 3, "disagree": 0}, "on_each_pair's_order": {"agree": 2, "disagree": 1}}, "r2SCAN against HSE06": {"on_each_member's_sign": {"agree": 3, "disagree": 0}, "on_each_pair's_order": {"agree": 2, "disagree": 1}, "mean_difference": -0.023, "mean_absolute_difference_as_percent_of_the_mean_size": 3.7, "mean_absolute_difference_in_changes_between_members_as_percent_of_their_mean_size": 31.7}, "TASK against HSE06": {"on_each_member's_sign": {"agree": 3, "disagree": 0}, "on_each_pair's_order": {"agree": 2, "disagree": 1}, "mean_difference": 0.271, "mean_absolute_difference_as_percent_of_the_mean_size": 44.2, "mean_absolute_difference_in_changes_between_members_as_percent_of_their_mean_size": 150.5}}}]}